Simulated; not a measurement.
{"formula": "Bi2CuPaS6", "space_group": "R3", "property": "refractive index and optical absorption", "method": {"name": "r²SCAN+rVV10 by independent particles, moved to HSE06's gap, without excitons, local fields, phonons or spin–orbit coupling", "program": "dft", "known_error": "In our tests on 54 crystals with direct gaps over 1.2 eV, it missed the refractive index measured below the gap by 3% on average, while Abbe numbers were about a quarter too high, and absorption near the edge was often only half the measured."}, "notes": ["If p, d or f levels of Bi and Pa form a band edge, spin–orbit coupling mixes them, which can brighten a weak or forbidden transition, though not one that parity forbids. r²SCAN+rVV10 misplaces the f levels of Pa, so the transitions from or to them are unreliable.", "The onsets share the error of HSE06's gap. In our three tests on gaps that end in an empty f level, HSE06 without spin–orbit coupling lay 0 to 1.1 eV above the measured optical gap.", "Coordinates of k are in the reciprocal axes of the conventional cell.", "The remaining notes are on the crystal's structure and ground state.", "Few compounds of Pa have been made, so a missing competing phase is likelier than usual.", "The ground state's two gaps alone don't show whether spin–orbit coupling has inverted the bands.", "r²SCAN+rVV10 puts Cu's and Ag's filled d levels too high, so such a compound's gap is typically 0.6 to 1.1 eV too narrow, and can close.", "With spin–orbit coupling a gap in r²SCAN+rVV10 is usually too narrow, unless the bands are inverted, so it needn't be nearer the real one than the gap without."], "caution": "Some of these results are doubtful; see the notes after them.", "structure": {"cell": {"a": 6.839, "c": 18.613}, "sites": [["Bi", "3a", 0, 0, 0], ["Bi", "3a", 0, 0, 0.4878], ["Cu", "3a", 0, 0, 0.2336], ["Pa", "3a", 0, 0, 0.8039], ["S", "9b", 0.0052, 0.6341, 0.0612], ["S", "9b", 0.0119, 0.3757, 0.5608]], "relaxed_in": "r²SCAN+rVV10", "starting_structure": "a calculated one from the Alexandria database"}, "values": {"refractive_index_at_long_wavelengths": 3.01, "electronic_permittivity": 9.03, "refractive_index_at_589_nm": 3.51, "refractive_index_at_589_nm_by_polarisation": {"across c": 3.6, "along c": 3.32}, "birefringence_at_long_wavelengths": 0.187, "birefringence_at_589_nm": 0.279, "abbe_number": null, "onset_of_direct_absorption_at_1_per_μm_eV": 2.35, "onset_above_band_gap_eV": 0.04, "onset_of_direct_absorption_at_10_per_μm_eV": 2.5, "direct_absorption_at_589_nm_per_μm": 0, "efficiency_of_an_ideal_solar_cell_0.5_μm_thick_by_direct_absorption_percent": 15.0}, "ground_state": {"method": "r²SCAN+rVV10", "program": "dft", "energy_above_hull_meV_per_atom": 79, "magnetic_order": "none"}, "notes_on_the_results": {"notes": ["Every transition is moved up by 0.82 eV, which makes the least direct gap 2.35 eV, as in HSE06. The band gap in HSE06 is 2.31 eV, and without phonons nothing is absorbed between the two.", "The transition across r²SCAN+rVV10's least direct gap, at the zone-boundary point k = (0, 0.5, 1), is weak: its Kane energy 2|p|²/m is 0.05 eV, as a mean over polarisations (0.04 across c and 0.07 along c). The first transition at that point whose mean Kane energy is 1 eV or more lies 2.10 eV higher.", "Up to 9 eV, the mean ε₂, smoothed by 0.1 eV, has a peak of 14 at 4.6 eV.", "The mean index rises by 0.7661 from 656 to 486 nm, for an Abbe number of 3.3, which doesn't count, since the crystal absorbs at or near those wavelengths.", "Sunlight (AM1.5G) offers 8.8 mA/cm² above the band gap of 2.31 eV, of which a film 500 nm thick on a mirror, with no reflection at its front, absorbs 8.1. With only the radiative loss of a perfect absorber with that gap, a film's efficiency would be 15.0%.", "Spin–orbit coupling, which is left out, narrows the least direct gap by 0.83 eV, and may move the onsets by as much. The absorption at 589 nm could then be much stronger. A solar cell's efficiency could be far from this one."]}, "run_times": {"this_property": ["HSE06 single point with band energies (10 atoms, 4×4×4 k-mesh, bands at 3 k-points): 91 s on 16 vCPUs (Intel Xeon).", "r²SCAN+rVV10 single point with independent-particle optics (10 atoms, 4×4×4 k-mesh, 108 bands, k·p interpolation between the k-points): 86 s on 4 vCPUs (Intel Xeon).", "r²SCAN+rVV10 single point with independent-particle optics (10 atoms, 4×4×4 k-mesh, 1 k-point for the optics, 30 empty bands): 73 s on 4 vCPUs (Intel Xeon).", "Together these used 35 vCPU-minutes."]}}